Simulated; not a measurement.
{"series": "A free film of ZrO2 with faces that come from the fluorite cube's {111}, 5 layers of cations thick, at its crystal's own lattice, with 5 × (H2O taken up) on each face of the cell", "what_changes": "the phase and its face", "about": "These values are gathered from the members' own records, and the series may have further members that aren't given here. A pair of members is compared in the methods that have both. The methods disagree on it if two put it in opposite orders, each by more than any stated margin, and it's otherwise too close to tell if one is within that margin. Signs are counted likewise. A percentage is null where the mean size is within the margin. Agreement between methods doesn't show that they're right.", "quantities": [{"quantity": "the mean surface energy of its two faces, against free H2O at 0 K, in J/m²", "methods_and_checks": ["Single points, in VASP unless another code is named, on r²SCAN+rVV10 structures that the learned potential PET-MAD searched, at 0 K with static nuclei. One-shot HSE06 is HSE06's energy and levels on r²SCAN+rVV10's orbitals, without self-consistency. r²SCAN+rVV10's adsorption energies of water, with no vibrations, against 10 heats measured on oxides' powders: 39% off on average (our mark is 25%), and 10 are too large in size; the changes between them are 59% off (mark 50%), and 26 of 33 go the right way. This missed our marks. r²SCAN+rVV10's adsorption energies of water and ammonia, with no vibrations, against 6 from thermal desorption off single faces of TiO2 and MgO: 24% off on average (our mark is 25%), and 5 are too large in size; the changes between them are 40% off (mark 50%), and 6 of 6 go the right way. This met our marks. r²SCAN+rVV10's surface energies with water, against 7 measured on powders: 62% off on average (our mark is 25%), and 0 are too large in size; the changes between them are 92% off (mark 50%), and 13 of 17 go the right way. This missed our marks. A search with twice the effort, from another seed, found a lower form, by over 0.02 J/m², in 3 of 34 films with an ending or moved ions that keep their phase. The largest gain was 0.09 J/m², or 8% of their mean surface energy. The records give the forms so found, but a film with no such start may have missed as much."], "members": [{"member": "monoclinic (P2₁/c), (-111)", "note": "Some of its molecules are on no cation, and its levels depend on how those are turned, so they aren't compared.", "r²SCAN+rVV10": -0.697, "r²SCAN": -0.684, "PBEsol": -0.823, "LDA": -1.263, "one-shot HSE06": -0.529}, {"member": "monoclinic (P2₁/c), (111)", "note": "Some of its molecules are on no cation, and its levels depend on how those are turned, so they aren't compared.", "r²SCAN+rVV10": -0.441, "r²SCAN": -0.438, "PBEsol": -0.528, "LDA": -0.939, "one-shot HSE06": -0.29}, {"member": "polar orthorhombic (Pca2₁), (111)", "note": "Its faces have over 11 μC/cm² of uncancelled charge. Some of its molecules are on no cation, and its levels depend on how those are turned, so they aren't compared."}, {"member": "tetragonal (P4₂/nmc), (101)", "note": "Some of its molecules are on no cation, and its levels depend on how those are turned, so they aren't compared.", "r²SCAN+rVV10": -0.561, "r²SCAN": -0.552, "PBEsol": -0.599, "LDA": -1.026, "one-shot HSE06": -0.361}], "agreement": {"margin": 0.02, "all methods": {"on_each_member's_sign": {"agree": 3, "disagree": 0}, "on_each_pair's_order": {"agree": 3, "disagree": 0}}, "r²SCAN against r²SCAN+rVV10": {"on_each_member's_sign": {"agree": 3, "disagree": 0}, "on_each_pair's_order": {"agree": 3, "disagree": 0}, "mean_difference": 0.00833, "mean_absolute_difference_as_percent_of_the_mean_size": 1.5, "mean_absolute_difference_in_changes_between_members_as_percent_of_their_mean_size": 3.9}, "PBEsol against r²SCAN+rVV10": {"on_each_member's_sign": {"agree": 3, "disagree": 0}, "on_each_pair's_order": {"agree": 3, "disagree": 0}, "mean_difference": -0.0837, "mean_absolute_difference_as_percent_of_the_mean_size": 14.8, "mean_absolute_difference_in_changes_between_members_as_percent_of_their_mean_size": 34.4}, "LDA against r²SCAN+rVV10": {"on_each_member's_sign": {"agree": 3, "disagree": 0}, "on_each_pair's_order": {"agree": 3, "disagree": 0}, "mean_difference": -0.51, "mean_absolute_difference_as_percent_of_the_mean_size": 90.0, "mean_absolute_difference_in_changes_between_members_as_percent_of_their_mean_size": 39.5}, "one-shot HSE06 against r²SCAN+rVV10": {"on_each_member's_sign": {"agree": 3, "disagree": 0}, "on_each_pair's_order": {"agree": 3, "disagree": 0}, "mean_difference": 0.173, "mean_absolute_difference_as_percent_of_the_mean_size": 30.5, "mean_absolute_difference_in_changes_between_members_as_percent_of_their_mean_size": 19.1}}}, {"quantity": "the film's energy over the compound's usual crystal, against free H2O at 0 K, in meV per cation", "methods_and_checks": ["Single points, in VASP unless another code is named, on r²SCAN+rVV10 structures that the learned potential PET-MAD searched, at 0 K with static nuclei. One-shot HSE06 is HSE06's energy and levels on r²SCAN+rVV10's orbitals, without self-consistency. r²SCAN+rVV10's adsorption energies of water, with no vibrations, against 10 heats measured on oxides' powders: 39% off on average (our mark is 25%), and 10 are too large in size; the changes between them are 59% off (mark 50%), and 26 of 33 go the right way. This missed our marks. r²SCAN+rVV10's adsorption energies of water and ammonia, with no vibrations, against 6 from thermal desorption off single faces of TiO2 and MgO: 24% off on average (our mark is 25%), and 5 are too large in size; the changes between them are 40% off (mark 50%), and 6 of 6 go the right way. This met our marks. r²SCAN+rVV10's surface energies with water, against 7 measured on powders: 62% off on average (our mark is 25%), and 0 are too large in size; the changes between them are 92% off (mark 50%), and 13 of 17 go the right way. This missed our marks. A search with twice the effort, from another seed, found a lower form, by over 0.02 J/m², in 3 of 34 films with an ending or moved ions that keep their phase. The largest gain was 0.09 J/m², or 8% of their mean surface energy. The records give the forms so found, but a film with no such start may have missed as much."], "members": [{"member": "monoclinic (P2₁/c), (-111)", "note": "Some of its molecules are on no cation, and its levels depend on how those are turned, so they aren't compared.", "r²SCAN+rVV10": -193.1, "r²SCAN": -189.6, "PBEsol": -227.9, "LDA": -349.9, "one-shot HSE06": -146.7}, {"member": "monoclinic (P2₁/c), (111)", "note": "Some of its molecules are on no cation, and its levels depend on how those are turned, so they aren't compared.", "r²SCAN+rVV10": -135.9, "r²SCAN": -135.0, "PBEsol": -162.9, "LDA": -289.5, "one-shot HSE06": -89.4}, {"member": "polar orthorhombic (Pca2₁), (111)", "note": "Its faces have over 11 μC/cm² of uncancelled charge. Some of its molecules are on no cation, and its levels depend on how those are turned, so they aren't compared.", "r²SCAN+rVV10": -89.9, "r²SCAN": -75.0, "PBEsol": -103.9, "LDA": -242.7, "one-shot HSE06": -18.2}, {"member": "tetragonal (P4₂/nmc), (101)", "note": "Some of its molecules are on no cation, and its levels depend on how those are turned, so they aren't compared.", "r²SCAN+rVV10": -98.4, "r²SCAN": -76.8, "PBEsol": -91.3, "LDA": -236.6, "one-shot HSE06": -5.9}], "agreement": {"margin": 3.0, "all methods": {"on_each_member's_sign": {"agree": 4, "disagree": 0}, "on_each_pair's_order": {"agree": 5, "disagree": 1}}, "r²SCAN against r²SCAN+rVV10": {"on_each_member's_sign": {"agree": 4, "disagree": 0}, "on_each_pair's_order": {"agree": 5, "disagree": 0, "too_close_to_tell": 1}, "mean_difference": 10.2, "mean_absolute_difference_as_percent_of_the_mean_size": 7.9, "mean_absolute_difference_in_changes_between_members_as_percent_of_their_mean_size": 21.2}, "PBEsol against r²SCAN+rVV10": {"on_each_member's_sign": {"agree": 4, "disagree": 0}, "on_each_pair's_order": {"agree": 5, "disagree": 1}, "mean_difference": -17.2, "mean_absolute_difference_as_percent_of_the_mean_size": 16.0, "mean_absolute_difference_in_changes_between_members_as_percent_of_their_mean_size": 40.0}, "LDA against r²SCAN+rVV10": {"on_each_member's_sign": {"agree": 4, "disagree": 0}, "on_each_pair's_order": {"agree": 5, "disagree": 1}, "mean_difference": -150.0, "mean_absolute_difference_as_percent_of_the_mean_size": 116.3, "mean_absolute_difference_in_changes_between_members_as_percent_of_their_mean_size": 16.3}, "one-shot HSE06 against r²SCAN+rVV10": {"on_each_member's_sign": {"agree": 4, "disagree": 0}, "on_each_pair's_order": {"agree": 5, "disagree": 1}, "mean_difference": 64.3, "mean_absolute_difference_as_percent_of_the_mean_size": 49.7, "mean_absolute_difference_in_changes_between_members_as_percent_of_their_mean_size": 47.1}}}, {"quantity": "the energy of the change from the bare film, against free H2O at 0 K, in eV for each (H2O taken up)", "methods_and_checks": ["Single points, in VASP unless another code is named, on r²SCAN+rVV10 structures that the learned potential PET-MAD searched, at 0 K with static nuclei. One-shot HSE06 is HSE06's energy and levels on r²SCAN+rVV10's orbitals, without self-consistency. r²SCAN+rVV10's adsorption energies of water, with no vibrations, against 10 heats measured on oxides' powders: 39% off on average (our mark is 25%), and 10 are too large in size; the changes between them are 59% off (mark 50%), and 26 of 33 go the right way. This missed our marks. r²SCAN+rVV10's adsorption energies of water and ammonia, with no vibrations, against 6 from thermal desorption off single faces of TiO2 and MgO: 24% off on average (our mark is 25%), and 5 are too large in size; the changes between them are 40% off (mark 50%), and 6 of 6 go the right way. This met our marks. r²SCAN+rVV10's surface energies with water, against 7 measured on powders: 62% off on average (our mark is 25%), and 0 are too large in size; the changes between them are 92% off (mark 50%), and 13 of 17 go the right way. This missed our marks. A search with twice the effort, from another seed, found a lower form, by over 0.02 J/m², in 3 of 34 films with an ending or moved ions that keep their phase. The largest gain was 0.09 J/m², or 8% of their mean surface energy. The records give the forms so found, but a film with no such start may have missed as much."], "members": [{"member": "monoclinic (P2₁/c), (-111)", "note": "Some of its molecules are on no cation, and its levels depend on how those are turned, so they aren't compared.", "r²SCAN+rVV10": -1.141, "r²SCAN": -1.011, "PBEsol": -1.055, "LDA": -1.417, "one-shot HSE06": -0.871}, {"member": "monoclinic (P2₁/c), (111)", "note": "Some of its molecules are on no cation, and its levels depend on how those are turned, so they aren't compared.", "r²SCAN+rVV10": -1.237, "r²SCAN": -1.097, "PBEsol": -1.117, "LDA": -1.516, "one-shot HSE06": -0.945}, {"member": "polar orthorhombic (Pca2₁), (111)", "note": "Its faces have over 11 μC/cm² of uncancelled charge. Some of its molecules are on no cation, and its levels depend on how those are turned, so they aren't compared.", "r²SCAN+rVV10": -1.157, "r²SCAN": -1.02, "PBEsol": -1.05, "LDA": -1.442, "one-shot HSE06": -0.873}, {"member": "tetragonal (P4₂/nmc), (101)", "note": "Some of its molecules are on no cation, and its levels depend on how those are turned, so they aren't compared.", "r²SCAN+rVV10": -1.148, "r²SCAN": -1.016, "PBEsol": -1.016, "LDA": -1.384, "one-shot HSE06": -0.863}], "agreement": {"margin": 0.03, "all methods": {"on_each_member's_sign": {"agree": 4, "disagree": 0}, "on_each_pair's_order": {"agree": 3, "disagree": 0, "too_close_to_tell": 3}}, "r²SCAN against r²SCAN+rVV10": {"on_each_member's_sign": {"agree": 4, "disagree": 0}, "on_each_pair's_order": {"agree": 3, "disagree": 0, "too_close_to_tell": 3}, "mean_difference": 0.135, "mean_absolute_difference_as_percent_of_the_mean_size": 11.5, "mean_absolute_difference_in_changes_between_members_as_percent_of_their_mean_size": 11.8}, "PBEsol against r²SCAN+rVV10": {"on_each_member's_sign": {"agree": 4, "disagree": 0}, "on_each_pair's_order": {"agree": 3, "disagree": 0, "too_close_to_tell": 3}, "mean_difference": 0.111, "mean_absolute_difference_as_percent_of_the_mean_size": 9.5, "mean_absolute_difference_in_changes_between_members_as_percent_of_their_mean_size": 50.8}, "LDA against r²SCAN+rVV10": {"on_each_member's_sign": {"agree": 4, "disagree": 0}, "on_each_pair's_order": {"agree": 3, "disagree": 0, "too_close_to_tell": 3}, "mean_difference": -0.269, "mean_absolute_difference_as_percent_of_the_mean_size": 23.0, "mean_absolute_difference_in_changes_between_members_as_percent_of_their_mean_size": 50.5}, "one-shot HSE06 against r²SCAN+rVV10": {"on_each_member's_sign": {"agree": 4, "disagree": 0}, "on_each_pair's_order": {"agree": 3, "disagree": 0, "too_close_to_tell": 3}, "mean_difference": 0.283, "mean_absolute_difference_as_percent_of_the_mean_size": 24.2, "mean_absolute_difference_in_changes_between_members_as_percent_of_their_mean_size": 22.6}}}, {"quantity": "the mean surface stress, in N/m", "methods_and_checks": ["Single points, in VASP unless another code is named, on r²SCAN+rVV10 structures that the learned potential PET-MAD searched, at 0 K with static nuclei. One-shot HSE06 is HSE06's energy and levels on r²SCAN+rVV10's orbitals, without self-consistency. It hasn't been checked against measurements. A search with twice the effort, from another seed, found a lower form, by over 0.02 J/m², in 3 of 34 films with an ending or moved ions that keep their phase. The largest gain was 0.09 J/m², or 8% of their mean surface energy. The records give the forms so found, but a film with no such start may have missed as much."], "members": [{"member": "monoclinic (P2₁/c), (-111)", "note": "Some of its molecules are on no cation, and its levels depend on how those are turned, so they aren't compared.", "r²SCAN+rVV10": 0.94}, {"member": "monoclinic (P2₁/c), (111)", "note": "Some of its molecules are on no cation, and its levels depend on how those are turned, so they aren't compared.", "r²SCAN+rVV10": -0.35}, {"member": "polar orthorhombic (Pca2₁), (111)", "note": "Its faces have over 11 μC/cm² of uncancelled charge. Some of its molecules are on no cation, and its levels depend on how those are turned, so they aren't compared."}, {"member": "tetragonal (P4₂/nmc), (101)", "note": "Some of its molecules are on no cation, and its levels depend on how those are turned, so they aren't compared.", "r²SCAN+rVV10": -0.06}]}]}